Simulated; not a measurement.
{"formula": "MgZn3Se4", "space_group": "P-43m", "property": "a dopant's or impurity's charge states, levels and formation energy", "of": {"defect": "Ni on Zn's site"}, "series": ["Guests on Zn's site in MgZn3Se4 (P-43m)", "Ni on Zn's site in different crystals"], "results": {"r²SCAN": {"method": {"name": "r²SCAN supercell at one k-point, searched from several starting structures in PBEsol, corrected for its size, and set against HSE06's band edges, with the energies of the states that are stable or nearly so from a larger supercell of 96 atoms", "program": "VASP 6.6.1 for the supercells and the alignment of the band edges, and our DFT code for the host's permittivities, gap in HSE06 and competing phases, with our own scripts for the search, the relaxations and the size correction", "known_error": "As it's run here, against 45 measured levels of 3d metals on a site (19 in Si or Ge), this method was 0.21 eV off on average, or 17% of the gap (101% at worst), and mostly too high, where guessing mid-gap is 24% off. Any that it didn't find in the gap (8) count as at its edge. That missed our pass mark, since it often mistook the change from one guest to another. As it's run here, 30 levels of 3d metals were 0.19 eV from measured ones on average, or 22% of their mean depth, and mostly too high. Any that it didn't find in the gap (1) count as at its edge. The tests of the method as it's run here weren't blind: the calculation, and our rules for which values count, were refined after results on those cases had been seen, though nothing was fitted to them. With earlier builds and no larger supercell, a blind test passed our mark on 28 levels of Ti to Cu, nearly all in tetrahedral semiconductors, whose depths were 0.18 eV from measured ones on average (21% of the mean depth), though both in gaps of over 3.5 eV were 0.8 eV too high. Formation energies were checked only for 8 interstitial 3d metals in Si, and were 0.43 eV (16%) from measured ones on average, and mostly too low.", "formation_energies": "They are VASP's, all lowered by 0.03 eV, which is our DFT code's difference from it on single points at a charge of 0, each with its own elements. That is because VASP's PAW files here are lighter."}, "values": {"host_band_gap_in_HSE06_eV": 2.64, "stable_charges": [1, 0, -1], "transition_levels": [{"charges": "+1/0", "above_valence_band_eV": 0.4, "below_conduction_band_eV": 2.24}, {"charges": "0/-1", "above_valence_band_eV": 2.04, "below_conduction_band_eV": 0.6}], "formation_energy_with_fermi_level_at_valence_band_top_eV": {"+1": 0.14, "0": 0.54, "-1": 2.58, "-2": 6.07}, "formation_energy_with_fermi_level_in_mid_gap_eV": 0.54, "growth_for_these_energies": {"favours_the_defect": "most", "chemical_potentials_from_elements_at_0_K_eV": {"Ni": -0.33, "Zn": -1.31}, "in_equilibrium_with": ["the phases into which the crystal would decompose, in its place", "solid NiSe from the Materials Project", "solid ZnSe from the Materials Project"]}, "unpaired_electrons": {"+1": 3, "0": 2, "-1": 1}, "capture_of_a_carrier": {"charge_before": -1, "captures": "hole", "zero_phonon_line_eV": 2.04, "relaxation_energy_eV": 0.23, "mean_phonon_energy_meV": 24, "huang_rhys_factor": 9.5, "classical_barrier_to_nonradiative_capture_eV": 3.55, "emission_peak_if_radiative_eV": 1.81, "emission_width_at_300_K_eV": 0.27}}, "bader_charges": {"method": "Bader's partition of r²SCAN's density in our DFT code, on VASP's structures and spins, in units of e. They are usually much smaller than formal charges.", "by_the_cell's_charge": {"+1": {"guest": 0.73, "atom_that_it_replaces": 0.84, "nearest_neighbours": [{"element": "Se", "count": 4, "mean_charge": -0.91, "in_the_perfect_crystal": -1.04}]}, "0": {"guest": 0.74, "atom_that_it_replaces": 0.84, "nearest_neighbours": [{"element": "Se", "count": 4, "mean_charge": -1.02, "in_the_perfect_crystal": -1.04}]}, "−1": {"guest": 0.45, "atom_that_it_replaces": 0.84, "nearest_neighbours": [{"element": "Se", "count": 4, "mean_charge": -1.05, "in_the_perfect_crystal": -1.04}]}}}, "second_code": {"method": "Our DFT code repeated the stable states in r²SCAN as single points on VASP's structures and spins, with its own PAW files and its own energies of the elements. It then searched each for a lower electronic state, with the spin free and the atoms held. The structures, the band edges, any change in a larger supercell and any hydrogen-like estimate are taken from the first calculation, so those aren't checked.", "levels_above_valence_band": {"(+1/0)": {"VASP_eV": 0.4, "dft_eV": 0.38, "difference_as_percent_of_the_gap": -0.6}, "(0/−1)": {"VASP_eV": 2.04, "dft_eV": 2.07, "difference_as_percent_of_the_gap": 1.3}}, "formation_energy_from_the_elements_in_mid_gap": {"VASP_eV": 1.55, "dft_eV": 1.52, "difference_as_percent": -2.2}, "search_by_charge": {"+1": "It found no state more than 0.05 eV lower.", "0": "It found no state more than 0.05 eV lower.", "−1": "It found no state more than 0.05 eV lower."}}}, "HSE06": {"method": {"name": "HSE06 supercell at one k-point, with the atoms relaxed from where r²SCAN left them after a search in PBEsol, and also from where the other hybrid did, and corrected for its size, with r²SCAN's changes of energy in a larger supercell of 96 atoms", "program": "Our DFT code, after the semilocal runs in VASP 6.6.1, with our own scripts for the search, the relaxations and the size correction", "known_error": "As it's run here, against 45 measured levels of 3d metals on a site (19 in Si or Ge), this method was 0.18 eV off on average, or 16% of the gap (101% at worst), where guessing mid-gap is 24% off. Any that it didn't find in the gap (7) count as at its edge. That missed our pass mark, since it often mistook the change from one guest to another. As it's run here, 30 levels of 3d metals were 0.18 eV from measured ones on average, or 21% of their mean depth. Any that it didn't find in the gap (5) count as at its edge. The tests of the method as it's run here weren't blind: the calculation, and our rules for which values count, were refined after results on those cases had been seen, though nothing was fitted to them."}, "values": {"host_band_gap_eV": 2.64, "stable_charges": [0, -1], "transition_levels": [{"charges": "0/-1", "above_valence_band_eV": 2.01, "below_conduction_band_eV": 0.63}], "capture_of_a_carrier": {"charge_before": -1, "captures": "hole", "zero_phonon_line_eV": 2.01, "relaxation_energy_eV": 0.24, "mean_phonon_energy_meV": 26, "huang_rhys_factor": 9.6, "classical_barrier_to_nonradiative_capture_eV": 3.19, "emission_peak_if_radiative_eV": 1.77, "emission_width_at_300_K_eV": 0.28}}}, "DD-RSH-CAM": {"method": {"name": "DD-RSH-CAM supercell at one k-point, with the atoms relaxed from where r²SCAN left them after a search in PBEsol, and also from where the other hybrid did, and corrected for its size, with r²SCAN's changes of energy in a larger supercell of 96 atoms", "program": "Our DFT code, after the semilocal runs in VASP 6.6.1, with our own scripts for the search, the relaxations and the size correction", "known_error": "As it's run here, against 42 measured levels of 3d metals on a site (19 in Si or Ge), this method was 0.23 eV off on average, or 19% of the gap (89% at worst), where guessing mid-gap is 24% off. Any that it didn't find in the gap (7) count as at its edge. That missed our pass mark, since it often mistook the change from one guest to another. It gave no value for 3 more. As it's run here, 27 levels of 3d metals were 0.44 eV from measured ones on average, or 51% of their mean depth. We count that as a miss. Any that it didn't find in the gap (7) count as at its edge. It gave no value for 3 more, which may be the harder ones. The tests of the method as it's run here weren't blind: the calculation, and our rules for which values count, were refined after results on those cases had been seen, though nothing was fitted to them."}, "values": {"host_band_gap_eV": 3.37, "stable_charges": [0], "transition_levels": []}}}, "agreement": "The functionals r²SCAN, HSE06 and DD-RSH-CAM disagree on whether this defect can turn positive (a donor level) or negative (an acceptor level): in r²SCAN it is stable at a charge of +1, 0 and −1; in HSE06 at 0 and −1; in DD-RSH-CAM at 0. A level counts here however deep it is, and needn't dope the crystal. The one level that can be compared is (0/−1): r²SCAN and HSE06 put it 77% and 76% of the way up their gaps, and differ by 1% of the gap. These results aren't independent: the hybrids start from r²SCAN's structures and spins, or from each other's, and try no other charge, and r²SCAN takes HSE06's band edges.", "formation_energy_from_the_elements_in_mid_gap": {"about": "The guest comes from its element at 0 K, and any atom that it replaces returns to its own, so no compound limits their chemical potentials. The Fermi level is in the middle of HSE06's gap, and each method has its own lowest charge there. The elements have r²SCAN's structures and magnetic orders in each method, but for weak moments and moves worth under 0.05 eV, and any change that r²SCAN found in a larger supercell is added in each. Unless it's noted otherwise, the r²SCAN and rev-vdW-DF2 values are VASP's, shifted by our DFT code's difference from it on single points in r²SCAN. The HSE06 value comes from the same code and supercells as its levels, with no dispersion forces. The rev-vdW-DF2 value comes from single points in VASP on r²SCAN's structures and spins, at each charge within 0.5 eV of the lowest in r²SCAN. HSE06's and rev-vdW-DF2's formation energies haven't been checked against measurements. HSE06's value rests on elemental Ni, and a hybrid is poorly suited to a magnetic metal.", "r²SCAN": {"program": "VASP, shifted towards our DFT code", "charge": 0, "energy_eV": 1.52}, "HSE06": {"program": "our DFT code", "charge": 0, "energy_eV": 0.85, "by_charge_with_fermi_level_at_valence_band_top_eV": {"0": 0.85, "−1": 2.86}}, "rev-vdW-DF2": {"program": "VASP, shifted towards our DFT code", "charge": 0, "energy_eV": 1.88}, "agreement": {"on_the_sign": "they agree", "spread_eV": 1.03, "spread_as_percent_of_the_mean_size": 73}}, "explaining_quantities": {"about": "These are for the first supercell, and the charges that came out stable, except those whose energy is only an estimate. Each functional relaxes from the last one's structure, and stops once it's predicted to gain under 8 meV more (16 in r²SCAN, after its first step), so distances may be a few hundredths of an Å off its own minimum, or still the last one's. One k-point can split bonds that should be equal, by as much as 6% for a soft centre in a narrow gap, and so a splitting of that size doesn't show a real distortion. A guest's move off its site may be false too. Orbitals are Kohn–Sham ones at the supercell's one k-point, which misses the band edges, and count from that functional's own valence-band top with no correction for the cell's charge, so they aren't transition levels. The nearest atoms needn't all be bonded.", "host_band_edges_on_r²SCAN's_structure_with_the_mean_potentials_aligned": {"r²SCAN": {"valence_band_top_eV": 0.0, "conduction_band_bottom_eV": 2.12}, "HSE06": {"valence_band_top_eV": -0.35, "conduction_band_bottom_eV": 2.29}}, "host_static_permittivity_in_r²SCAN_principal_values": [8.8, 8.8, 8.8], "r²SCAN": {"moments_and_shares": "within VASP's atomic spheres", "nearest_atoms_of_the_replaced_atom_Å": {"Se": [2.46, 2.46, 2.47, 2.47]}, "by_charge": {"+1": {"nearest_atoms_Å": {"Se": [2.37, 2.38, 2.38, 2.38]}, "guest_off_its_site_Å": 0.01, "largest_move_of_a_host_atom_Å": 0.09, "the_cell's_moment_μB": 3, "moment_on_the_guest_μB": 1.51, "highest_filled_orbital": {"eV": -0.45, "percent_on_the_guest": 1}, "lowest_empty_orbital": {"eV": 0.24, "percent_on_the_guest": 61}}, "0": {"nearest_atoms_Å": {"Se": [2.41, 2.41, 2.44, 2.45]}, "guest_off_its_site_Å": 0.13, "largest_move_of_a_host_atom_Å": 0.11, "the_cell's_moment_μB": 2, "moment_on_the_guest_μB": 1.46, "highest_filled_orbital": {"eV": -0.03, "percent_on_the_guest": 45}, "lowest_empty_orbital": {"eV": 1.2, "percent_on_the_guest": 81}}, "-1": {"nearest_atoms_Å": {"Se": [2.41, 2.41, 2.42, 2.42]}, "guest_off_its_site_Å": 0.01, "largest_move_of_a_host_atom_Å": 0.09, "the_cell's_moment_μB": 1, "moment_on_the_guest_μB": 0.9, "highest_filled_orbital": {"eV": 1.74, "percent_on_the_guest": 86}, "lowest_empty_orbital": {"eV": 2.69, "percent_on_the_guest": 88}}}}, "HSE06": {"moments_and_shares": "Hirshfeld's and Voronoi's, in our DFT code", "nearest_atoms_of_the_replaced_atom_Å": {"Se": [2.46, 2.46, 2.47, 2.47]}, "by_charge": {"0": {"nearest_atoms_Å": {"Se": [2.43, 2.43, 2.45, 2.45]}, "guest_off_its_site_Å": 0.13, "largest_move_of_a_host_atom_Å": 0.09, "the_cell's_moment_μB": 2, "moment_on_the_guest_μB": 1.65, "highest_filled_orbital": {"eV": -0.34, "percent_on_the_guest": 9}, "lowest_empty_orbital": {"eV": 2.37, "percent_on_the_guest": 74}}, "-1": {"nearest_atoms_Å": {"Se": [2.43, 2.44, 2.44, 2.45]}, "guest_off_its_site_Å": 0.0, "largest_move_of_a_host_atom_Å": 0.07, "the_cell's_moment_μB": 1, "moment_on_the_guest_μB": 0.95, "highest_filled_orbital": {"eV": 1.17, "percent_on_the_guest": 67}, "lowest_empty_orbital": {"eV": 4.24, "percent_on_the_guest": 0}}}}, "DD-RSH-CAM": {"moments_and_shares": "Hirshfeld's and Voronoi's, in our DFT code", "nearest_atoms_of_the_replaced_atom_Å": {"Se": [2.47, 2.47, 2.47, 2.47]}, "by_charge": {"0": {"nearest_atoms_Å": {"Se": [2.48, 2.48, 2.49, 2.5]}, "guest_off_its_site_Å": 0.09, "largest_move_of_a_host_atom_Å": 0.07, "the_cell's_moment_μB": 2, "moment_on_the_guest_μB": 1.89, "highest_filled_orbital": {"eV": -0.41, "percent_on_the_guest": 1}, "lowest_empty_orbital": {"eV": 4.73, "percent_on_the_guest": 33}}}}}, "structure": {"host": {"relaxed_in": "r²SCAN", "relaxed_by": "our DFT code", "cell": {"a": 5.738}, "sites": [["Mg", "1a", 0, 0, 0], ["Zn", "3c", 0, 0.5, 0.5], ["Se", "4e", 0.2562, 0.2562, 0.2562]], "starting_structure": "an ordered model of a disordered alloy, made by putting other elements into a structure from the Materials Project or the Crystallography Open Database and relaxing it with the learned potential PET-OMat"}, "defect_in_r²SCAN": {"supercell_vectors_Å": [[-5.738, -5.738, 5.738], [-5.738, 5.738, 5.738], [-5.738, 0.0, -11.475]], "the_16_nearest_atoms_from_the_guest_by_charge_Å": {"+1": [["Se", 1.43, 1.34, 1.33], ["Se", -1.43, 1.34, -1.34], ["Se", -1.44, -1.34, 1.34], ["Se", 1.44, -1.33, -1.35], ["Mg", 0.03, -2.85, 2.85], ["Mg", -0.02, -2.85, -2.86], ["Mg", -0.01, 2.86, 2.86], ["Mg", 0.01, 2.86, -2.87], ["Zn", -2.88, 2.87, 0.03], ["Zn", -2.87, -2.88, -0.04], ["Zn", 2.88, -2.88, 0.03], ["Zn", 2.88, 2.87, -0.04], ["Zn", 2.89, -0.03, 2.87], ["Zn", -2.88, -0.03, -2.88], ["Zn", -2.89, 0.04, 2.88], ["Zn", 2.89, 0.03, -2.89]], "0": [["Se", 1.52, -1.22, -1.42], ["Se", -1.51, -1.2, 1.44], ["Se", -1.43, 1.48, -1.32], ["Se", 1.41, 1.47, 1.35], ["Mg", -0.01, -2.7, -2.84], ["Mg", 0.0, -2.69, 2.86], ["Zn", -2.89, -2.71, 0.02], ["Zn", 2.89, -2.71, 0.0], ["Zn", -2.86, 0.13, -2.83], ["Zn", 2.86, 0.13, 2.85], ["Mg", -0.01, 2.97, -2.83], ["Zn", 2.91, 0.17, -2.9], ["Zn", 2.84, 2.97, 0.0], ["Mg", 0.01, 2.97, 2.85], ["Zn", -2.92, 0.17, 2.91], ["Zn", -2.86, 2.98, 0.02]], "-1": [["Se", 1.46, -1.31, -1.39], ["Se", -1.46, -1.31, 1.39], ["Se", -1.46, 1.34, -1.38], ["Se", 1.46, 1.34, 1.39], ["Mg", 0.02, -2.81, -2.83], ["Zn", 2.84, -2.8, -0.04], ["Mg", -0.03, -2.81, 2.84], ["Zn", -2.85, -2.8, 0.05], ["Mg", -0.02, 2.82, -2.83], ["Zn", 2.84, 2.81, 0.03], ["Zn", -2.85, 2.81, -0.02], ["Mg", 0.02, 2.82, 2.84], ["Zn", -2.88, 0.04, -2.86], ["Zn", 2.87, 0.04, 2.87], ["Zn", 2.89, -0.03, -2.88], ["Zn", -2.89, -0.03, 2.88]]}}}, "notes": {"on all the methods": ["Charges from +4 to −2 were calculated, in a supercell of 48 atoms whose images lie 9.9 Å apart. There, at one mean-value k-point, away from Γ, VASP relaxed 43 defect structures with PBEsol, and then, with r²SCAN, the best at each charge that the defect held. A relaxation stops, often at its first step in the second functional, once it is predicted to gain under 4 meV more in the first or 8 meV in the second (16 after its first step), and that gain is counted. One that runs out of steps may have up to 50 meV left. The size correction (after Kumagai and Oba) uses a static permittivity of 8.8. Of the structures in PBEsol, 12 began from random distortions, at charges of +1, 0 and −1. Where PBEsol left other forms near the best there, the lowest few were relaxed in r²SCAN too. That stage found no clearly lower state that is counted.", "An electron that might trap itself beside it wasn't sought.", "Only the nearest neighbours are listed, so longer bonds may be left out.", "Every value leaves out spin–orbit coupling, which in r²SCAN narrows the host's gap by 0.12 eV (6%).", "The host was relaxed with its symmetry kept. On a coarser k-mesh that both codes took, VASP's gap with the supercell's PAW files differs from our DFT code's in HSE06 by −0.017 eV (−0.7%), and in DD-RSH-CAM by −0.040 eV (−1.2%).", "DD-RSH-CAM's share of exact exchange comes from the electronic permittivity in r²SCAN, and wasn't made self-consistent. Fitted to the screening in the random-phase approximation on r²SCAN's bands, its inverse range is 1.21 Å⁻¹.", "The search can still miss a lower structure. In 91 settled defects of a random sample, twelve further random starting structures at each charge that they held lowered the least energy at some Fermi level by over 0.1 eV in 11, in r²SCAN's first supercell. The median of those falls was 0.4 eV (17% of the gap), and the largest 1.9 eV. Counting unstable charges too, 27 of 424 states fell by over 0.1 eV. This record's values include no such further random structures.", "To scale any error here, 0.1 eV is 3.8% of this crystal's gap in HSE06. The tests and other runs of ours that the methods' notes cite mostly used earlier builds of the programs."], "on r²SCAN": ["Aligned by the mean electrostatic potential, HSE06's valence-band top lies 0.35 eV below r²SCAN's, and its conduction-band bottom 0.17 eV above r²SCAN's, whose gap is 2.12 eV with the supercell's settings. Unless it is said below, a deep level stays put while those edges move, so its depth changes by that edge's shift.", "With r²SCAN, VASP also relaxed the states that are stable or nearly so in a larger supercell, of 96 atoms whose images lie 14.1 Å apart, and corrected them likewise. That changed their energies by −0.11 eV at +1, +0.01 eV at 0 and 0.00 eV at −1. The results include those changes, while the structures and the relaxation that follows a capture are the first cell's. Any other charge takes the change of the nearest one that was repeated. Counting from the valence-band top, the first cell alone gave (+1/0) at 0.27 eV; (0/−1) at 2.05 eV. A still larger cell might move (+1/0) by up to as much again, either way.", "At a charge of 0, with two unpaired electrons and 83% of the atoms' spin on one Ni, it has 4 Se at 2.41 to 2.45 Å, where Zn had 4 Se at 2.46 Å. At a charge of −1, with one unpaired electron and 93% of the atoms' spin on one Ni, it has 4 Se at 2.41 Å, where Zn had 4 Se at 2.46 Å. At a charge of +1, with three unpaired electrons and 62% of the atoms' spin on one Ni, it has 4 Se at 2.38 Å, where Zn had 4 Se at 2.46 Å.", "These energies put the crystal 14 meV per atom above its competing phases of other formulas, which is within the functional's error, so it is taken as level with them, which narrows the chemical potentials' range or fixes them.", "At a charge of −1 the defect can capture a hole from the valence-band top, which frees 2.04 eV. The atoms then move, by 2.4 amu^½ Å in mass-weighted distance, and give 0.23 eV to phonons, so the emission peaks at 1.81 eV. Of that relaxation, 0.11 eV is the correction for the cell's size, mostly for the ions' polarisation beyond it. The motion and its forces are only those within the cell. By the forces that set off that motion, the phonons' mean energy is 24 meV, and so the Huang–Rhys factor is 9.5. That makes the band 0.18 eV wide at half its height in the cold, and 0.27 eV at 300 K. The two states' parabolas cross 3.6 eV up, which is the classical barrier to capture without light. Any error in HSE06's gap passes into these energies. Stiff modes rule the phonons' mean energy, so the Huang–Rhys factor is a lower bound. This isn't the light of a transition within Ni's own d or f shells, which wasn't calculated. In our tests of an earlier version of this method in GaN, emission peaks were 0.15 to 0.9 eV too low, or 4 to 26% of its gap.", "Where Ni has a partly filled d or f shell, its levels are less sure, since r²SCAN misplaces such a shell.", "These numbers aren't settled, and are only for information. With the Fermi level at the valence-band top, the formation energy came out at 2.49 eV at a charge of +4.", "With the Fermi level less than 0.06 eV below the conduction-band bottom its energy is below zero, so it would form until it had pushed the Fermi level back.", "HSE06 often makes so wide a gap too narrow, by a few tenths of an eV or, in the widest, by over 2 eV, so levels may lie further from one edge or both than is given, and one just inside the true gap may be missed. The edges' error also passes into the formation energies of charged states, and of those with a shallow or localised carrier.", "The chemical potentials rest on energies at 0 K in r²SCAN, by our DFT code, of the elements, the host and any competing phases, each relaxed within its symmetry and searched for lower magnetic states in small cells. Those phases were picked from lists of known and predicted crystals by earlier calculations and learned potentials' estimates, so one may have been missed. Unmeasured cells that seem to be only the host with a little of the guest weren't counted.", "The formation energy depends only on the difference between the two chemical potentials, and other pairs may give the same."], "on HSE06": ["Our DFT code then relaxed the perfect cell and seven of the defect's structures in HSE06, on the same lattice. The perfect cell's atoms hardly moved. The valence-band top and the gap of 2.64 eV are HSE06's by our DFT code for the crystal's own cell, whose atoms were relaxed likewise, but on a k-mesh and with its symmetry kept. That hardly changed the gap.", "At each structure's end our DFT code searched for a lower electronic state, with the net spin free. The atoms were held in that search, so it can miss a state that is lower only once they have moved. At a charge of +4 it found a state 0.20 eV lower, with a net moment of 0.0 μB, which isn't counted, since a carrier is in a band or a wide orbital there, which gains too much by exchange with itself in so small a cell.", "At a charge of +1 the defect was also relaxed from the structure and spin that it has in DD-RSH-CAM, which gave no clearly lower state that it holds tightly.", "With r²SCAN, VASP also relaxed the states that are stable or nearly so in a larger supercell, of 96 atoms whose images lie 14.1 Å apart, and corrected them likewise. That changed their energies by −0.11 eV at +1, +0.01 eV at 0 and 0.00 eV at −1. HSE06 wasn't run in that cell, and its energies at those charges are given the same changes. A still larger cell might move a level by up to as much again, either way. Any other charge takes the change of the nearest one that was repeated.", "As the Fermi level rises through the gap, the defect's charge goes from 0 to −1. (0/−1) lies 2.01 eV above the valence-band top and 0.63 eV below the conduction-band bottom. No positive state was found to be stable in the gap (though the crossing (+1/0) lies only 0.13 eV inside the valence band).", "Counting from the valence-band top, the study from r²SCAN's energies, in the same gap, has (+1/0) at 0.40 eV; (0/−1) at 2.04 eV.", "At a charge of 0, with two unpaired electrons and 82% of the atoms' spin on one Ni, it has 4 Se at 2.43 to 2.45 Å, where Zn had 4 Se at 2.46 Å. At a charge of −1, with one unpaired electron and 93% of the atoms' spin on one Ni, it has 4 Se at 2.44 Å, where Zn had 4 Se at 2.46 Å.", "The defect's own relaxation in HSE06 gained 0.07 eV at +4, 0.01 eV at +1, 0.01 eV at 0, 0.01 eV at −1 and 0.01 eV at −2.", "At a charge of −1 the defect can capture a hole from the valence-band top, which frees 2.01 eV. The atoms then move, by 2.3 amu^½ Å in mass-weighted distance, and give 0.24 eV to phonons, so the emission peaks at 1.77 eV. Of that relaxation, 0.12 eV is the correction for the cell's size, mostly for the ions' polarisation beyond it. The motion and its forces are only those within the cell. By the forces that set off that motion, the phonons' mean energy is 26 meV, and so the Huang–Rhys factor is 9.6. That makes the band 0.19 eV wide at half its height in the cold, and 0.28 eV at 300 K. The two states' parabolas cross 3.2 eV up, which is the classical barrier to capture without light. Any error in HSE06's gap passes into these energies. Stiff modes rule the phonons' mean energy, so the Huang–Rhys factor is a lower bound. This isn't the light of a transition within Ni's own d or f shells, which wasn't calculated. This hybrid's light, as it's calculated here, wasn't checked against measurement.", "Where Ni has a partly filled d or f shell, its levels are less sure, since its starting structures and spins come from semilocal functionals, and a hybrid too can misplace such a shell.", "HSE06 often makes so wide a gap too narrow, by a few tenths of an eV or, in the widest, by over 2 eV, so levels may lie further from one edge or both than is given, and one just inside the true gap may be missed."], "on DD-RSH-CAM": ["Our DFT code then relaxed the perfect cell and seven of the defect's structures in DD-RSH-CAM, on the same lattice. The perfect cell's atoms moved by up to 0.02 Å, which gained 0.03 eV, and the defect's structures were given the same moves beforehand. The valence-band top and the gap of 3.37 eV are DD-RSH-CAM's by our DFT code for the crystal's own cell, whose atoms were relaxed likewise, but on a k-mesh and with its symmetry kept. That widened the gap by 0.01 eV. DD-RSH-CAM's share of exact exchange falls from 100% at short range to 17% at long range, which is the inverse of the crystal's electronic permittivity, and is half way between at 0.4 Å.", "At each structure's end our DFT code searched for a lower electronic state, with the net spin free. The atoms were held in that search, so it can miss a state that is lower only once they have moved. At a charge of −2 that search didn't finish.", "At a charge of +1 the defect was also relaxed from the structure and spin that it has in HSE06, which gave no clearly lower state that it holds tightly.", "With r²SCAN, VASP also relaxed the states that are stable or nearly so in a larger supercell, of 96 atoms whose images lie 14.1 Å apart, and corrected them likewise. That changed their energies by −0.11 eV at +1, +0.01 eV at 0 and 0.00 eV at −1. DD-RSH-CAM wasn't run in that cell, and its energies at those charges are given the same changes. A still larger cell might move a level by up to as much again, either way. Any other charge takes the change of the nearest one that was repeated.", "The defect is neutral at every Fermi level, with no level found in the gap. No positive state was found to be stable in the gap (though the crossing (+1/0) lies only 0.13 eV inside the valence band). No negative state was found to be stable in the gap (though the crossing (0/−1) lies only 0.20 eV inside the conduction band).", "Counting from the valence-band top, the study from r²SCAN's energies, in HSE06's gap of 2.6 eV, has (+1/0) at 0.40 eV; (0/−1) at 2.04 eV. That puts (+1/0) 2.24 eV and (0/−1) 0.60 eV below HSE06's conduction-band bottom.", "At a charge of 0, with two unpaired electrons and 94% of the atoms' spin on one Ni, it has 4 Se at 2.49 Å, where Zn had 4 Se at 2.47 Å.", "In DD-RSH-CAM some of the charge is in a band at a charge of +4, so that state is left out.", "The defect's own relaxation in DD-RSH-CAM gained 0.17 eV at +1, 0.05 eV at 0, 0.04 eV at −1 and 0.02 eV at −2.", "Where Ni has a partly filled d or f shell, its levels are less sure, since its starting structures and spins come from semilocal functionals, and a hybrid too can misplace such a shell."]}, "run_times": ["HSE06 single point, with a search for lower states, in our DFT code, 2 runs (48 atoms): 452 to 893 s each on 8 vCPUs (Intel Xeon).", "HSE06 relaxation, with a search for lower states, in our DFT code, 8 runs (48 atoms): 89 to 6,077 s each on 8 vCPUs (AMD EPYC, Intel Xeon).", "HSE06 band edges of the host in our DFT code, 2 runs (8 atoms): 18 to 49 s each on 16 vCPUs (Intel Xeon).", "HSE06 relaxation of the host's own cell in our DFT code (8 atoms): 14 s on 8 vCPUs (AMD EPYC).", "DD-RSH-CAM single point, with a search for lower states, in our DFT code (48 atoms): 459 s on 8 vCPUs (Intel Xeon).", "DD-RSH-CAM relaxation, with a search for lower states, in our DFT code, 8 runs (48 atoms): 588 to 13,014 s each on 8 vCPUs (AMD EPYC, Intel Xeon).", "DD-RSH-CAM band edges of the host in our DFT code, 2 runs (8 atoms): 22 to 24 s each on 16 vCPUs (Intel Xeon).", "DD-RSH-CAM relaxation of the host's own cell in our DFT code (8 atoms): 32 s on 8 vCPUs (Intel Xeon).", "HSE06 single point of a reference in our DFT code, 2 runs (1 to 2 atoms): 20 to 94 s each on 8 vCPUs (AMD EPYC).", "r²SCAN single point, with a search for lower states, in our DFT code, 4 runs (48 atoms): 59 to 189 s each on 8 vCPUs (AMD EPYC, Intel Xeon).", "r²SCAN single point of a reference in our DFT code, 2 runs (1 to 2 atoms): 4 s each on 8 vCPUs (AMD EPYC)."]}